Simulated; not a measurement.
{"material": "amorphous Ta₀.₆Y₀.₄O₂.₁ on GaN", "family": "amorphous insulators on GaN and silicon carbide", "design": {"channel": "GaN", "host": "Ta", "guest": "Y", "share": 0.4, "nitrogen": 0}, "what": "one cell of amorphous Ta₀.₆Y₀.₄O₂.₁", "formula": "Ta19Y13O67", "method": "Quenched from the melt with the learned potential PET-MAD, which also gave the vibrations, and relaxed with its cell in r²SCAN (our DFT code). The gap with vibrations is from one snapshot, so its difference from the gap at rest is noisy. A gap is at Γ. It passes over one filled level for every 20 anions, and up to as many empty ones that are spread over fewer than ten atoms. The optical permittivity is from r²SCAN in VASP.", "check_against_measurements": {"summary": "Barriers for holes were compared with 18 photoemission values from three groups, mostly of simple oxides on GaN. A change of insulator within one group's values was 0.63 eV off, against 1.03 eV for predicting no change, but among the metal oxides alone it was hardly better than predicting no change. Barriers for electrons failed the same check (1.6 eV off, no better than no change), and oxynitrides, the interface's own dipole and the other properties are unchecked.", "properties": {"barrier for holes": {"bar": "missed, with an error in a change of 0.63 eV, where 0.5 was allowed and predicting no change gives 1.03", "least_change_taken_as_resolved": "0.65 eV"}}, "failed": {"barrier for electrons": "an error in a change of 1.63 eV, against a bar of 0.50 and 1.60 for predicting no change"}}, "known_limit": "Against 12 measured cases on GaN and SiC, ten of this method's conduction edges were within about 0.8 eV, as often high as low. MgO's was about 3 eV too low, and that of an oxide of Al and Ti 1.5 eV too high. So a change in the barrier for electrons between insulators was no better than predicting none.", "caveats": ["By our own rule, a cell is partly crystallised if its cations' strongest Bragg peak is over half a perfect crystal's. Glassy ones have 0.15 to 0.4 of it, and some lie between.", "The hybrid's gaps of these glasses can miss those of real films by about 2 eV either way. Silica's is 9.9 eV against a measured 8.9 (Afanas'ev and Stesmans, 2000), and MgO's barriers on GaN are 2.3 eV for holes and 0.1 for electrons, against a measured 1.2 and 2.8 (Supardan and colleagues, 2019)."], "quench_ps": 13.8, "partly_crystallised": false, "density_g_cm3": 6.68, "optical_permittivity_zz": 3.89, "gap_ev": {"r2scan": 4.338, "hse06": 5.401, "dielectric_dependent_pbe0": 6.238, "dielectric_dependent_pbe0_with_vibrations": 5.907}, "cations": {"Ta": {"anions_around": 5.526, "median_bond_angstrom": 1.952}, "Y": {"anions_around": 7.0, "median_bond_angstrom": 2.328}}, "largest_force_left_ev_angstrom": 0.049, "structure_from_learned_potential": {"lattice_angstrom": [[11.215, 0.0, 0.0], [0.0, 11.215, 0.0], [0.0, 0.0, 11.215]], "sites_fractional": [["Ta", 0.1627, 0.5918, 0.0914], ["Ta", 0.9969, 0.6171, 0.8602], ["Ta", 0.1069, 0.0922, 0.9152], ["Y", 0.5, 0.7152, 0.1388], ["Y", 0.4033, 0.0133, 0.0191], ["O", 0.8118, 0.9834, 0.1453], ["O", 0.6561, 0.1322, 0.31], ["Ta", 0.293, 0.9848, 0.53], ["O", 0.4497, 0.9375, 0.5039], ["O", 0.6391, 0.8227, 0.2234], ["O", 0.2105, 0.0892, 0.0414], ["O", 0.751, 0.6021, 0.3751], ["O", 0.2937, 0.7281, 0.4012], ["Ta", 0.3761, 0.3523, 0.0404], ["O", 0.0339, 0.5528, 0.4997], ["O", 0.8666, 0.2291, 0.1931], ["O", 0.5367, 0.3722, 0.0057], ["O", 0.1058, 0.7017, 0.2314], ["Y", 0.9753, 0.344, 0.0757], ["O", 0.6575, 0.0461, 0.611], ["O", 0.2901, 0.3153, 0.8952], ["O", 0.0545, 0.7031, 0.0077], ["Ta", 0.2508, 0.8134, 0.249], ["O", 0.1042, 0.4816, 0.2073], ["Y", 0.1083, 0.7056, 0.6113], ["O", 0.2808, 0.4748, 0.4162], ["Y", 0.9679, 0.8506, 0.1154], ["Y", 0.8664, 0.9118, 0.7864], ["O", 0.3969, 0.1986, 0.1073], ["O", 0.9881, 0.0133, 0.296], ["O", 0.2968, 0.2089, 0.3413], ["O", 0.2965, 0.5116, 0.0061], ["O", 0.0096, 0.8306, 0.4966], ["O", 0.7019, 0.821, 0.7237], ["O", 0.4319, 0.3709, 0.711], ["Y", 0.6359, 0.21, 0.9102], ["Y", 0.7884, 0.1967, 0.5959], ["O", 0.908, 0.0299, 0.6334], ["O", 0.2001, 0.1145, 0.7772], ["O", 0.7104, 0.4072, 0.5311], ["Ta", 0.5908, 0.4195, 0.6618], ["O", 0.6388, 0.524, 0.77], ["O", 0.4703, 0.8725, 0.7259], ["O", 0.562, 0.8421, 0.9893], ["Ta", 0.5919, 0.8981, 0.6103], ["Ta", 0.7361, 0.788, 0.3497], ["Y", 0.6576, 0.6905, 0.8675], ["O", 0.1499, 0.9089, 0.1568], ["Ta", 0.0674, 0.4012, 0.5885], ["O", 0.1263, 0.0566, 0.5023], ["O", 0.6343, 0.3996, 0.2391], ["Ta", 0.2126, 0.3494, 0.3074], ["O", 0.3514, 0.3997, 0.2047], ["O", 0.8029, 0.8203, 0.9659], ["O", 0.8787, 0.7516, 0.2592], ["O", 0.6336, 0.5969, 0.0491], ["O", 0.5283, 0.5502, 0.5459], ["Y", 0.2768, 0.5028, 0.7958], ["Y", 0.1615, 0.0834, 0.246], ["O", 0.3056, 0.6167, 0.6187], ["O", 0.8779, 0.1508, 0.4334], ["O", 0.501, 0.5998, 0.3299], ["O", 0.6351, 0.7861, 0.4889], ["O", 0.0085, 0.9588, 0.9255], ["O", 0.2598, 0.9501, 0.3618], ["Ta", 0.3739, 0.5969, 0.4649], ["Y", 0.4951, 0.2332, 0.2837], ["Ta", 0.7082, 0.4539, 0.0952], ["O", 0.0751, 0.4903, 0.9676], ["O", 0.5891, 0.0772, 0.0561], ["O", 0.8561, 0.4938, 0.1594], ["O", 0.0653, 0.5231, 0.7262], ["O", 0.208, 0.3459, 0.6692], ["O", 0.9413, 0.3155, 0.6363], ["O", 0.245, 0.8646, 0.6388], ["O", 0.4486, 0.147, 0.843], ["O", 0.0069, 0.2178, 0.9336], ["O", 0.5143, 0.3526, 0.4282], ["Ta", 0.9734, 0.991, 0.4784], ["Ta", 0.816, 0.1026, 0.2803], ["Ta", 0.6176, 0.4842, 0.3987], ["O", 0.0948, 0.3347, 0.431], ["O", 0.3494, 0.1315, 0.5985], ["O", 0.3903, 0.8817, 0.1755], ["O", 0.7694, 0.3392, 0.9927], ["O", 0.9727, 0.7481, 0.7522], ["O", 0.1937, 0.6861, 0.809], ["O", 0.8031, 0.9342, 0.3994], ["Ta", 0.6962, 0.9458, 0.0241], ["Ta", 0.3343, 0.2198, 0.743], ["O", 0.3044, 0.8865, 0.9125], ["Ta", 0.336, 0.7853, 0.7916], ["O", 0.6609, 0.2781, 0.7275], ["Y", 0.9575, 0.586, 0.3188], ["O", 0.843, 0.5847, 0.8893], ["O", 0.307, 0.676, 0.1492], ["O", 0.1229, 0.2652, 0.1893], ["O", 0.4325, 0.6595, 0.8436], ["O", 0.7423, 0.0391, 0.8894]]}, "structure_after_r2scan": {"lattice_angstrom": [[11.172, -0.039, -0.253], [-0.039, 11.441, 0.249], [-0.253, 0.249, 11.029]], "sites_fractional": [["Ta", 0.1603, 0.589, 0.0891], ["Ta", 0.9882, 0.6186, 0.8505], ["Ta", 0.1011, 0.0958, 0.9115], ["Y", 0.4908, 0.719, 0.1084], ["Y", 0.4089, 0.021, 0.0212], ["O", 0.8177, 0.9868, 0.1427], ["O", 0.6483, 0.1325, 0.3047], ["Ta", 0.2993, 0.9857, 0.5308], ["O", 0.4627, 0.9498, 0.5201], ["O", 0.643, 0.8271, 0.1968], ["O", 0.2104, 0.0848, 0.0405], ["O", 0.7475, 0.6138, 0.3587], ["O", 0.2768, 0.7249, 0.4078], ["Ta", 0.3752, 0.3442, 0.0532], ["O", 0.0319, 0.559, 0.4938], ["O", 0.8541, 0.234, 0.1898], ["O", 0.5359, 0.3681, 0.0229], ["O", 0.1054, 0.696, 0.2227], ["Y", 0.9682, 0.3445, 0.0723], ["O", 0.6878, 0.0105, 0.6283], ["O", 0.2935, 0.3115, 0.9004], ["O", 0.0469, 0.6986, 0.9988], ["Ta", 0.2512, 0.8098, 0.2477], ["O", 0.1053, 0.4787, 0.2069], ["Y", 0.1141, 0.7087, 0.6057], ["O", 0.28, 0.4675, 0.4206], ["Y", 0.9664, 0.8464, 0.098], ["Y", 0.8602, 0.9089, 0.7775], ["O", 0.398, 0.1923, 0.1267], ["O", 0.9914, 0.0394, 0.3002], ["O", 0.294, 0.2082, 0.3608], ["O", 0.2919, 0.5, 0.0172], ["O", 0.0169, 0.84, 0.4924], ["O", 0.7216, 0.7902, 0.7096], ["O", 0.4263, 0.3614, 0.6998], ["Y", 0.6398, 0.2161, 0.9103], ["Y", 0.7982, 0.1767, 0.6116], ["O", 0.9331, 0.0326, 0.6397], ["O", 0.1906, 0.1258, 0.7746], ["O", 0.7177, 0.4602, 0.5473], ["Ta", 0.5892, 0.4155, 0.6563], ["O", 0.6083, 0.5097, 0.7829], ["O", 0.4923, 0.8, 0.7132], ["O", 0.5563, 0.8625, 0.9747], ["Ta", 0.604, 0.8735, 0.6018], ["Ta", 0.7411, 0.7941, 0.3305], ["Y", 0.6449, 0.6827, 0.8552], ["O", 0.1405, 0.9094, 0.1672], ["Ta", 0.0574, 0.4063, 0.5853], ["O", 0.1375, 0.0569, 0.4977], ["O", 0.6308, 0.4097, 0.2552], ["Ta", 0.2083, 0.3445, 0.3145], ["O", 0.3544, 0.3886, 0.2196], ["O", 0.8002, 0.8252, 0.9622], ["O", 0.8847, 0.7567, 0.2529], ["O", 0.6398, 0.5976, 0.0519], ["O", 0.5207, 0.5589, 0.5489], ["Y", 0.2577, 0.4915, 0.8029], ["Y", 0.1701, 0.0828, 0.2458], ["O", 0.2993, 0.6032, 0.6259], ["O", 0.864, 0.1454, 0.4384], ["O", 0.4873, 0.6044, 0.3308], ["O", 0.6351, 0.7861, 0.4668], ["O", 0.0071, 0.9605, 0.9197], ["O", 0.2746, 0.9464, 0.3615], ["Ta", 0.3647, 0.5936, 0.4703], ["Y", 0.4945, 0.244, 0.3144], ["Ta", 0.7006, 0.4516, 0.1008], ["O", 0.0712, 0.4909, 0.9612], ["O", 0.5979, 0.0817, 0.0519], ["O", 0.8554, 0.4879, 0.1623], ["O", 0.0612, 0.5279, 0.7222], ["O", 0.1966, 0.3488, 0.6729], ["O", 0.9314, 0.3202, 0.6319], ["O", 0.2603, 0.8617, 0.6392], ["O", 0.4488, 0.1496, 0.8496], ["O", 0.0015, 0.2166, 0.9369], ["O", 0.5385, 0.3559, 0.4623], ["Ta", 0.9802, 0.9976, 0.4765], ["Ta", 0.8083, 0.1038, 0.2757], ["Ta", 0.6179, 0.506, 0.4033], ["O", 0.0838, 0.3399, 0.4302], ["O", 0.351, 0.1294, 0.6051], ["O", 0.3866, 0.8772, 0.1696], ["O", 0.7642, 0.351, 0.9897], ["O", 0.9814, 0.7541, 0.7451], ["O", 0.2057, 0.6834, 0.8147], ["O", 0.8083, 0.9334, 0.3905], ["Ta", 0.6972, 0.9506, 0.0161], ["Ta", 0.3332, 0.2212, 0.7412], ["O", 0.3147, 0.9036, 0.8931], ["Ta", 0.3455, 0.7799, 0.8046], ["O", 0.6645, 0.2732, 0.7165], ["Y", 0.9567, 0.5863, 0.3091], ["O", 0.8333, 0.5903, 0.8718], ["O", 0.3011, 0.6796, 0.1424], ["O", 0.1239, 0.264, 0.1883], ["O", 0.4373, 0.6747, 0.908], ["O", 0.7444, 0.0463, 0.8799]]}, "run_times": ["r²SCAN and HSE06 on the channel's crystal in our DFT code (4 atoms): 11 s on 16 vCPUs (Intel Xeon).", "melt, quench and vibrations of the glass with PET-MAD, 6 runs (99 atoms): 1,060 to 2,200 s each on 4 vCPUs (AMD EPYC, Intel Xeon).", "r²SCAN relaxation of the glass in our DFT code, 6 runs (99 atoms): 220 to 513 s each on 16 vCPUs (AMD EPYC, Intel Xeon).", "levels of the glass in our DFT code, once with HSE06 and twice with dielectric-dependent PBE0, 6 runs (99 atoms): 176 to 459 s each on 16 vCPUs (AMD EPYC, Intel Xeon).", "melt and quench of the insulator on the channel with PET-MAD, 10 runs (276 atoms): 1,304 to 1,687 s each on 16 vCPUs (AMD EPYC).", "r²SCAN relaxation of the stack in our DFT code, 10 runs (366 atoms): 372 to 1,172 s each on 16 vCPUs (AMD EPYC, Intel Xeon)."]}